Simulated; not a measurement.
{"formula": "BaAuSn2", "space_group": "Cmcm", "property": "relaxed structure and formation energy", "method": {"name": "r²SCAN", "program": "dft", "known_error": "On alloys and other crystals with few anions or none in our tests, it missed measured formation enthalpies by 0.05 eV per atom and volumes by 1.5% on average. Its competing phases and elements may have used any of our builds. Put on one zero, their energies agreed within 0.13 meV per atom in nine of ten, but about one magnetic run in fifty ended in another state."}, "notes": ["The values with spin–orbit coupling rest on a further run, with no atom moved. All the others leave it out.", "The hull is built from a list of measured and predicted phases of these elements, in the same method. Most of those were relaxed by a learned potential and then loosely by DFT, which in a few left the potential's cell as it was.", "In our tests the cohesive energies of 22 transition metals missed by 0.4 eV per atom on average, and a compound carries its elements' errors in proportion.", "The states at the Fermi level are averaged over about 0.1 eV.", "The formation energy is relative to bcc Ba, fcc Au and grey Sn.", "r²SCAN puts grey tin, the reference for Sn, about 0.1 eV per atom too far below white tin, the metal (against the real difference in Mehl et al., arXiv:2010.07168). So a metal's formation energy can be about 0.1 eV too high for each Sn atom, as our fit to measured intermetallics also finds, with a wide scatter. That changes its energy above the hull only where elemental Sn is a competing phase."], "structure": {"cell": {"a": 4.514, "b": 13.249, "c": 7.777}, "sites": [["Ba", "4c", 0, 0.0621, 0.25], ["Au", "4c", 0, 0.7881, 0.25], ["Sn", "8f", 0, 0.3427, 0.0511]], "relaxed_in": "r²SCAN", "before_relaxation": {"source": "a calculated one from the Alexandria database", "space_group": "Cmcm", "cell": {"a": 4.591, "b": 13.037, "c": 7.902}, "sites": [["Ba", "4c", 0, 0.065, 0.25], ["Au", "4c", 0, 0.7898, 0.25], ["Sn", "8f", 0, 0.3459, 0.0513]]}}, "values": {"formation_energy_eV_per_atom": -0.591, "energy_above_hull_meV_per_atom": 85, "cohesive_energy_eV_per_atom": 3.59, "band_gap_eV": 0.0, "states_at_fermi_level_per_eV_per_atom": 0.3, "unenhanced_sommerfeld_coefficient_mJ_per_K2_per_mol_of_atoms": 0.72, "density_g_per_cm3": 8.16, "volume_Å3_per_atom": 29.07, "magnetic_order": "none", "formation_energy_with_spin_orbit_eV_per_atom": -0.6, "band_gap_with_spin_orbit_eV": 0.0, "states_at_fermi_level_with_spin_orbit_per_eV_per_atom": 0.3, "dimensions_of_bonding": 3, "is_polar": false, "nearest_neighbours_Å": {"Au–Sn": 2.83, "Ba–Sn": 3.49}, "neighbours": {"Ba": "10 Sn (4 at 3.49, 4 at 3.99 and 2 at 4.03 Å), 3 Au (1 at 3.63 and 2 at 3.75 Å) and 2 Ba at 4.22 Å", "Au": "6 Sn (4 at 2.83 and 2 at 2.91 Å) and 3 Ba (1 at 3.63 and 2 at 3.75 Å)", "Sn": "3 Au (2 at 2.83 and 1 at 2.91 Å), 3 Sn (1 at 3.09 and 2 at 3.43 Å) and 5 Ba (2 at 3.49, 2 at 3.99 and 1 at 4.03 Å)"}, "lowest_mixture_of_other_formulas": [{"formula": "BaAu2Sn2", "space_group": "P4/nmm", "share_of_atoms": 0.625, "formation_energy_eV_per_atom": -0.641}, {"formula": "BaSn2", "space_group": "P-3m1", "share_of_atoms": 0.375, "formation_energy_eV_per_atom": -0.696, "structure_is_from": "the Materials Project"}], "energy_above_that_mixture_meV_per_atom": 71}, "notes_on_the_results": {"notes": ["DFT reaches this structure both by itself and after a learned potential has taken the relaxation's first steps. No distortion of lower symmetry was looked for, except any that an order of spins or orbitals brings, so the crystal may be unstable against one.", "The crystal lies 85 meV per atom above another structure of this formula, one built by analogy with a form of BaCuSn₂, in space group Cmcm too but with its atoms arranged differently. That structure has a formation energy of −0.675 eV per atom and 29.5 Å³ per atom, and is listed with 8 atoms in its primitive cell. On its own mesh of k-points, that structure's gap is zero in r²SCAN.", "No moments survive from a start with parallel spins."]}, "run_times": {"relaxation_and_ground_state": ["The learned potential PET-MAD, first guess at the structure, which DFT may not use (8 atoms): 12 s on 4 vCPUs (AMD EPYC).", "r²SCAN single point, 5 runs (8 atoms): from 16 s (144 k-points, light settings) to 31 s (384 k-points) on 4 vCPUs (Intel Xeon), summing to 1.9 min.", "r²SCAN relaxation, 2 runs (8 atoms): 16 s (162 k-points, 7 steps) and 19 s (384 k-points, 5 steps) on 16 vCPUs (Intel Xeon).", "r²SCAN relaxation (8 atoms, 72 k-points, 5 steps): 21 s on 4 vCPUs (Intel Xeon).", "r²SCAN single point with band energies (8 atoms, 225 k-points, bands at 190 k-points): 7 s on 16 vCPUs (AMD EPYC).", "r²SCAN single point with density of states (8 atoms, 96 k-points, 768-point k-mesh for the density of states): 21 s on 16 vCPUs (Intel Xeon).", "r²SCAN+SOC single point with density of states (8 atoms, 96 k-points, 768-point k-mesh for the density of states): 43 s on 16 vCPUs (Intel Xeon).", "Together these used 38 vCPU-minutes."]}}